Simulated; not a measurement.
{"formula": "(CH3NH3)2AgRuCl6", "space_group": "P-1", "property": "refractive index and optical absorption", "method": {"name": "r²SCAN+rVV10 by independent particles, moved to HSE06's gap, without excitons, local fields, phonons or spin–orbit coupling", "program": "dft", "known_error": "We have no test on magnets, and in our tests on 54 other crystals with direct gaps over 1.2 eV, it missed the refractive index measured below the gap by 3% on average."}, "notes": ["The onsets share the error of HSE06's gap. In our one test on a magnet of a 4d or 5d metal HSE06's gap was about 2 eV wider than the measured one, and in 44 magnetic insulators of 3d metals it missed by 0.7 eV on average.", "The remaining notes are on the crystal's structure and ground state.", "Without a U, the gap in r²SCAN+rVV10 of a compound with moments on an open d shell can be several times too narrow.", "r²SCAN+rVV10 can choose the wrong magnetic order, or give one to a crystal that really has none."], "caution": "Some of these results are doubtful; see the notes after them.", "structure": {"cell": {"a": 6.852, "b": 6.965, "c": 6.99, "alpha": 60.32, "beta": 89.07, "gamma": 89.87}, "sites": [["Ag", "1a", 0, 0, 0], ["Ru", "1d", 0.5, 0, 0], ["C", "2i", 0.1163, 0.6613, 0.6686], ["N", "2i", 0.3324, 0.6701, 0.6646], ["H", "2i", 0.0632, 0.8138, 0.5314], ["H", "2i", 0.0639, 0.6444, 0.8237], ["H", "2i", 0.0712, 0.5201, 0.6535], ["H", "2i", 0.3807, 0.8021, 0.6786], ["H", "2i", 0.3884, 0.6862, 0.5203], ["H", "2i", 0.3895, 0.5289, 0.7917], ["Cl", "2i", 0.2886, 0.134, 0.6915], ["Cl", "2i", 0.2946, 0.175, 0.1424], ["Cl", "2i", 0.2975, 0.6821, 0.179]], "relaxed_in": "r²SCAN+rVV10", "starting_structure": "a calculated one from the Open Quantum Materials Database"}, "values": {"refractive_index_at_long_wavelengths": 1.85, "electronic_permittivity": 3.41, "refractive_index_at_589_nm": 1.94, "refractive_index_at_589_nm_by_polarisation": {"at 43° from b": 1.87, "at 20° from c": 1.97, "at 16° from a": 1.99}, "birefringence_at_long_wavelengths": 0.095, "birefringence_at_589_nm": 0.112, "abbe_number": null, "onset_of_direct_absorption_at_1_per_μm_eV": 2.17, "onset_above_band_gap_eV": 0.06, "onset_of_direct_absorption_at_10_per_μm_eV": 2.94, "direct_absorption_at_589_nm_per_μm": 0, "efficiency_of_an_ideal_solar_cell_0.5_μm_thick_by_direct_absorption_percent": 10.5}, "ground_state": {"method": "r²SCAN+rVV10", "program": "dft", "energy_above_hull_meV_per_atom": 34, "magnetic_order": "antiferromagnetic"}, "notes_on_the_results": {"notes": ["Every transition is moved up by 1.48 eV, which makes the least direct gap 2.13 eV, as in HSE06. That is also its band gap, to within 0.02 eV.", "The transition across r²SCAN+rVV10's least direct gap is forbidden or nearly so: its Kane energy 2|p|²/m is under 0.01 eV. No transition at that point up to 3.0 eV higher has a mean Kane energy of 1 eV.", "Some polarisation reaches 1 per μm at 2.15 eV, and each has done so by 2.87 eV. But they don't all reach it at once until 4.15 eV.", "Up to 9 eV, the mean ε₂, smoothed by 0.1 eV, has 5 peaks, of which the lowest in energy and the most prominent are 0.74 at 3.0 eV, 0.88 at 4.8 eV, 3.3 at 6.3 eV and 3.9 at 7.7 eV.", "The mean index rises by 0.0294 from 656 to 486 nm, for an Abbe number of 32.1, which doesn't count, since the crystal absorbs at or near those wavelengths.", "Sunlight (AM1.5G) offers 12.2 mA/cm² above the band gap of 2.11 eV, of which a film 500 nm thick on a mirror, with no reflection at its front, absorbs 6.4. With only the radiative loss of a perfect absorber with that gap, a film's efficiency would be 10.5%. That is as uncertain as the absorption near the edge.", "The shift exceeds the gap that it corrects, so the strength of the absorption near the edge is uncertain. Where that absorption is strong, the index is uncertain too, even at long wavelengths. In a magnet one shift for all transitions is crude, and those within an ion's own shell, which colour many such crystals, are missing. Local fields would lower the index and the absorption most for light polarised perpendicular to its chains.", "The remaining notes are on the crystal's structure and ground state.", "The crystal's relaxation began in space group P-3m1 with 24 atoms in the primitive cell, and didn't keep that symmetry.", "The ground state leaves out spin–orbit coupling, which is strong on Ru, and can change or remove the moments, and with them the order and any gap."]}, "run_times": {"this_property": ["HSE06 single point with band energies (48 atoms, 18 k-points, bands at 6 k-points, spin-polarised): 75 s on 32 vCPUs (AMD EPYC).", "r²SCAN+rVV10 single point with independent-particle optics (48 atoms, 80 k-points, 247 bands, k·p interpolation between the k-points, spin-polarised): 3.8 min on 16 vCPUs (Intel Xeon).", "r²SCAN+rVV10 single point with independent-particle optics (48 atoms, 80 k-points, 1 k-point for the optics, 70 empty bands, spin-polarised): 4.2 min on 16 vCPUs (Intel Xeon).", "Together these used 2.8 vCPU-hours."]}}